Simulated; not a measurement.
{"formula": "Sr3RuN3", "space_group": "Cmcm", "property": "altermagnetism and spin splitting", "method": {"name": "r²SCAN", "program": "dft", "known_error": "Its classing of a given order agreed with a second analysis for all 137 antiferromagnets in our tests, so it is as sure as the calculated order and structure."}, "notes": ["These values belong to the calculated collinear order, which may well not be the real one, and another order would have others.", "The remaining notes are on the crystal's structure and ground state.", "r²SCAN can choose the wrong magnetic order, or give one to a crystal that really has none."], "caution": "The crystal's structure or ground state is in some doubt; see the notes after the results.", "values": {"is_altermagnet": false, "largest_spin_moment_within_a_sphere_μB": 0.39}, "structure": {"cell": {"a": 8.849, "b": 10.809, "c": 5.374}, "sites": [["Sr", "4c", 0, 0.1075, 0.25], ["Sr", "8g", 0.2093, 0.382, 0.25], ["Ru", "4c", 0, 0.6953, 0.25], ["N", "4c", 0, 0.8755, 0.25], ["N", "8g", 0.1939, 0.628, 0.25]], "relaxed_in": "r²SCAN", "starting_structure": "a calculated one from the Alexandria database"}, "ground_state": {"method": "r²SCAN", "program": "dft", "energy_above_hull_meV_per_atom": 0, "magnetic_order": "antiferromagnetic"}, "notes_on_the_results": {"notes": ["In the calculated order, spins are opposed in all of the Ru–Ru pairs at 5.00 Å and in all at 5.31 Å. The real crystal's pattern can be another.", "It isn't an altermagnet, since an inversion takes one spin's atoms to the other's, which makes the two spins' bands the same at every k-point. None of the orders that were searched is one.", "The remaining notes are on the crystal's structure and ground state.", "Calculated moments can open a gap as narrow as this crystal's in one that is really a metal, as r²SCAN's do in TaSe₂, though a real gap may also be wider.", "The ground state leaves out spin–orbit coupling, which is strong on Ru, and can change or remove the moments, and with them the order and any gap."]}}